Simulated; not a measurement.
{"formula": "Rb6IF12", "space_group": "R-3", "property": "electric field gradients and quadrupole couplings", "method": {"name": "r²SCAN", "program": "dft", "known_error": "In our tests on 74 crystals, none a known magnet or with a U, 83 quadrupole couplings lay typically 10% from the measured ones, but small ones can be far off, and in four salts with nearly degenerate d orbitals Fe's Mössbauer splittings were mostly 1.6 to 3 times too large."}, "notes": ["The gradients are for atoms at rest. Vzz is the tensor's principal value of largest size. A coupling is the size of eQVzz/h, for the isotope's tabulated quadrupole moment Q (Stone, IAEA, INDC(NDS)-0833, 2021). A site's number counts its element's sites in the structure's order.", "Spin–orbit coupling is left out, which can move the gradients at and beside I. In our tests it moved some heavy elements' by next to nothing, and Bi's in Bi₂Se₃ by over half.", "The gradients are those of the magnetic state, whose order, uneven filling of the orbitals or slight distortion can give a site a gradient or an asymmetry that the structure's symmetry forbids. Where it makes a site's atoms differ, the largest is given. An NQR line leaves out the hyperfine field of that order, which would split it.", "The remaining notes are on the crystal's structure and ground state.", "r²SCAN can choose the wrong magnetic order, or give one to a crystal that really has none."], "caution": "The crystal's structure or ground state is in some doubt; see the notes after the results.", "values": {"sites": {"Rb": {"Vzz_1e21_V_per_m2": -6.25, "asymmetry": 0.59, "isotope": "87Rb", "quadrupole_coupling_size_MHz": 20.2, "highest_NQR_line_MHz": 10.7}, "I": {"Vzz_1e21_V_per_m2": -0.065, "asymmetry": 0.0, "Vzz_axis": "along c", "isotope": "127I", "quadrupole_coupling_size_MHz": 1.08, "highest_NQR_line_MHz": 0.323}, "F1": {"Vzz_1e21_V_per_m2": 7.59, "asymmetry": 0.05}, "F2": {"Vzz_1e21_V_per_m2": 13.2, "asymmetry": 0.02}}}, "structure": {"cell": {"a": 12.046, "c": 11.197}, "sites": [["Rb", "18f", 0.026, 0.2361, 0.6402], ["I", "3a", 0, 0, 0], ["F", "18f", 0.0196, 0.226, 0.3958], ["F", "18f", 0.0226, 0.1466, 0.8987]], "relaxed_in": "r²SCAN", "starting_structure": "a calculated one from the Alexandria database"}, "ground_state": {"method": "r²SCAN", "program": "dft", "energy_above_hull_meV_per_atom": 112, "magnetic_order": "ferromagnetic", "kind_of_order_is_decided_in_this_method": false}, "notes_on_the_results": {"notes": ["By Löwdin's projections, I's p orbital along the axis of Vzz holds 0.75 electrons, and the two across it 0.75 each on average. These counts move charge from anions to cations, so they compare only between sites with like neighbours, and to about 0.03 electron. In our tests an imbalance of under 0.2 electron followed the gradient poorly.", "The remaining notes are on the crystal's structure and ground state.", "The magnetic order is undecided, since the lowest states are too close to rank with confidence.", "In r²SCAN, a gap as narrow as this crystal's is often half the real one, or less."]}, "run_times": {"this_property": ["r²SCAN single point with electric field gradients, 2 runs (19 atoms, spin-polarised): 41 s (8×8×8 k-mesh) and 41 s (176 k-points) on 16 vCPUs.", "r²SCAN single point (19 atoms, 224 k-points, spin-polarised): 87 s on 16 vCPUs (Intel Xeon).", "Together these used 45 vCPU-minutes."]}}